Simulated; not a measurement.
{"formula": "Au8In2Sn", "space_group": "Immm", "property": "relaxed structure and formation energy", "method": {"name": "r²SCAN", "program": "dft", "known_error": "On alloys and other crystals with few anions or none in our tests, it missed measured formation enthalpies by 0.05 eV per atom and volumes by 1.5% on average. Its competing phases and elements may have used any of our builds. Put on one zero, their energies agreed within 0.13 meV per atom in nine of ten, but about one magnetic run in fifty ended in another state."}, "notes": ["The values with spin–orbit coupling rest on a further run, with no atom moved. All the others leave it out.", "The hull is built from a list of measured and predicted phases of these elements, in the same method. Most of those were relaxed by a learned potential and then loosely by DFT, which in a few left the potential's cell as it was.", "In our tests the cohesive energies of 22 transition metals missed by 0.4 eV per atom on average, and a compound carries its elements' errors in proportion.", "The states at the Fermi level are averaged over about 0.1 eV.", "A label such as Au1 counts that element's sites, in the structure's order.", "The formation energy is relative to fcc Au, tetragonal In and grey Sn.", "Our list of phases has no other structure of this formula, so none was compared.", "r²SCAN puts grey tin, the reference for Sn, about 0.1 eV per atom too far below white tin, the metal (against the real difference in Mehl et al., arXiv:2010.07168). So a metal's formation energy can be about 0.1 eV too high for each Sn atom, as our fit to measured intermetallics also finds, with a wide scatter. That changes its energy above the hull only where elemental Sn is a competing phase."], "values": {"formation_energy_eV_per_atom": -0.094, "energy_above_hull_meV_per_atom": 36, "cohesive_energy_eV_per_atom": 3.32, "band_gap_eV": 0.0, "states_at_fermi_level_per_eV_per_atom": 0.28, "unenhanced_sommerfeld_coefficient_mJ_per_K2_per_mol_of_atoms": 0.67, "density_g_per_cm3": 14.85, "volume_Å3_per_atom": 19.55, "magnetic_order": "none", "formation_energy_with_spin_orbit_eV_per_atom": -0.093, "band_gap_with_spin_orbit_eV": 0.0, "states_at_fermi_level_with_spin_orbit_per_eV_per_atom": 0.29, "dimensions_of_bonding": 3, "is_polar": false, "nearest_neighbours_Å": {"Au–In": 2.81, "Au–Au": 2.84, "Au–Sn": 2.91}, "neighbours": {"Au1": "2 In at 2.81 Å, 6 Au (4 at 2.84 and 2 at 3.03 Å) and 2 Sn at 3.01 Å", "Au2": "8 Au (2 at 2.84, 2 at 3.03 and 4 at 3.10 Å), 2 Sn at 2.91 Å and 2 In at 2.96 Å [cuboctahedron]", "Au3": "7 Au (3 at 2.84, 2 at 2.89 and 2 at 3.10 Å), 3 In (2 at 2.93 and 1 at 3.24 Å) and 1 Sn at 3.05 Å", "In": "10 Au at 2.81 to 3.24 Å and 1 In at 3.47 Å", "Sn": "12 Au (4 at 2.91, 4 at 3.01 and 4 at 3.05 Å) [cuboctahedron]"}, "lowest_mixture_of_other_formulas": [{"formula": "Au5In", "space_group": "R32", "share_of_atoms": 0.545, "formation_energy_eV_per_atom": -0.095, "structure_is_from": "Alexandria"}, {"formula": "Au2InSn", "space_group": "P2_1/m", "share_of_atoms": 0.364, "formation_energy_eV_per_atom": -0.214, "structure_is_from": "Alexandria"}, {"formula": "Au", "share_of_atoms": 0.091}], "energy_above_that_mixture_meV_per_atom": 36}, "structure": {"cell": {"a": 4.083, "b": 8.842, "c": 11.917}, "sites": [["Au", "4g", 0, 0.2499, 0], ["Au", "4i", 0, 0, 0.174], ["Au", "8l", 0, 0.2367, 0.335], ["In", "4j", 0.5, 0, 0.3544], ["Sn", "2b", 0, 0.5, 0.5]], "relaxed_in": "r²SCAN", "before_relaxation": {"source": "a calculated one from the Alexandria database", "space_group": "C2/m", "cell": {"a": 12.765, "b": 8.794, "c": 4.17, "beta": 108.26}, "sites": [["Au", "4g", 0, 0.2496, 0], ["Au", "4i", 0.1738, 0, 0.1699], ["Au", "8j", 0.1645, 0.2602, 0.6633], ["In", "4i", 0.3525, 0, 0.8488], ["Sn", "2c", 0, 0, 0.5]]}}, "notes_on_the_results": {"notes": ["DFT reaches this structure both by itself and after a learned potential has taken the relaxation's first steps. No distortion of lower symmetry was looked for, except any that an order of spins or orbitals brings, so the crystal may be unstable against one.", "The crystal's relaxation began in space group C2/m with 11 atoms in the primitive cell, and ended within 0.03 Å of the higher symmetry of space group Immm.", "The relaxed crystal is itself among the listed phases, one from Alexandria.", "No lower state came from starting with parallel spins."]}, "run_times": {"relaxation_and_ground_state": ["The learned potential PET-MAD, first guess at the structure, which DFT may not use (11 atoms): 11 s on 4 vCPUs (Intel Xeon).", "r²SCAN single point, 3 runs (11 atoms): from 16 s (45 k-points, spin-polarised) to 21 s (144 k-points, light settings) on 4 vCPUs (AMD EPYC), summing to 54 s.", "r²SCAN single point, 2 runs (11 atoms, 144 k-points, spin-polarised, light settings): 10 s each on 16 vCPUs (AMD EPYC).", "r²SCAN relaxation, 3 runs (11 atoms): from 8 s (75 k-points, 4 steps) to 27 s (210 k-points, 8 steps) on 16 vCPUs (AMD EPYC), summing to 59 s.", "r²SCAN single point with band energies (11 atoms, 200 k-points, bands at 304 k-points): 25 s on 16 vCPUs (AMD EPYC).", "r²SCAN single point with density of states (11 atoms, 105 k-points, 840-point k-mesh for the density of states): 15 s on 16 vCPUs (AMD EPYC).", "r²SCAN+SOC single point with density of states (11 atoms, 105 k-points, 840-point k-mesh for the density of states): 71 s on 16 vCPUs (AMD EPYC).", "Together these used 55 vCPU-minutes."]}}